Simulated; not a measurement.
{"formula": "K3(CO3)F", "space_group": "R-3c", "property": "point defect", "of": {"defect": "Cl on F's site"}, "method": {"name": "r²SCAN supercell at one k-point, searched from several starting structures in PBEsol, corrected for its size, and set against HSE06's band edges", "program": "VASP 6.6.1, with our DFT code for the band edges and the permittivity, and pydefect 0.10.1 for the correction"}, "notes": ["Charges from +2 to −2 were calculated, in a supercell of 64 atoms whose images lie 10.1 Å apart. There, at one mean-value k-point, away from Γ, VASP relaxed 14 defect structures with PBEsol, and then, with r²SCAN, the best at each charge that the defect held. A relaxation stops, often at its first step in the second functional, once it is predicted to gain under 4 meV more in the first or 8 meV in the second, and that gain is counted. One that runs out of steps may have up to 50 meV left. The size correction (after Kumagai and Oba) uses a static permittivity of 6.0 to 6.6 by axis.", "An electron that might trap itself beside it wasn't sought. Only the nearest neighbours are listed, so longer bonds may be left out.", "The remaining notes are on the crystal's structure and ground state.", "The gap in r²SCAN is typically 20 to 30% too narrow, by our tests."], "caution": "Some of these results are doubtful; see the notes after them.", "structure": {"cell": {"a": 7.421, "c": 16.106}, "sites": [["K", "18e", 0.4305, 0, 0.25], ["C", "6a", 0, 0, 0.25], ["O", "18e", 0.8254, 0, 0.25], ["F", "6b", 0, 0, 0]], "relaxed_in": "r²SCAN", "starting_structure": "a measured one from the Crystallography Open Database"}, "values": {"stable_charges": null, "transition_levels": null, "formation_energy_with_fermi_level_at_valence_band_top_eV": null, "formation_energy_with_fermi_level_in_mid_gap_eV": null}, "ground_state": {"method": "r²SCAN", "program": "our DFT code", "energy_above_hull_meV_per_atom": 3, "magnetic_order": "none"}, "notes_on_the_results": {"notes": ["The band edges are HSE06's, by our DFT code, 5.9 eV apart. Aligned by the mean electrostatic potential, HSE06's valence-band top lies 0.89 eV below r²SCAN's, and its conduction-band bottom 0.30 eV above r²SCAN's, whose gap is 4.68 eV with the supercell's settings. Unless it is said below, a deep level stays put while those edges move, so its depth changes by that edge's shift.", "The defect's levels aren't settled, since at a charge of +2 a run didn't finish or didn't settle.", "The study goes on without counting those runs of the defect, so none of the numbers below is settled. That leaves no calculated state at a charge of +2, though one there may be stable. It may lie far lower, so any formation energy below may be far too high, and any charge beyond those that were calculated is a guess. As the Fermi level rises through the gap, the defect's charge goes from +1 to 0. (+1/0) lies 1.16 eV above the valence-band top and 4.71 eV below the conduction-band bottom: its hole traps itself on and around one O (one with 1 C and 5 K neighbours). That comes from the closed shell's own orbital, counted from the band edge, which avoids the self-interaction that spreads such a carrier. This level moves with that edge, so HSE06's shift is no part of its depth. This study doesn't try the perfect crystal, which may trap a hole as deeply by itself.", "At a charge of 0, it has 6 K at 2.78 Å, where F had 6 K at 2.58 Å. At a charge of +1 the defect has the trapped hole. 32% of its orbital is on one O, with 65% in all on two more O nearby. The first O's bond to C, of 1.30 Å, shortens by 0.03 Å, and its 5 bonds to K, of 2.76 to 2.93 Å, lengthen by between 0.09 and 0.18 Å.", "Formation energy, not settled: 1.61 eV with the Fermi level in mid-gap (0.45 eV at the valence-band top and 1.61 eV at the conduction-band bottom), under the conditions of growth that favour the defect most, with chemical potentials, counted from the elements at 0 K, of −1.50 eV for Cl and −2.88 eV for F, in equilibrium with solid KF from the Materials Project and solid KCl from the Materials Project. These energies put the crystal 3 meV per atom above its competing phases of other formulas, which is within the functional's error, so it is taken as level with them, which narrows the chemical potentials' range or fixes them.", "At a charge of +1 the defect can capture an electron from the conduction-band bottom, which frees 4.71 eV. Its luminescence isn't settled, since its levels aren't, so these numbers are only for information. The atoms then move, by 4.1 amu^½ Å in mass-weighted distance, and give 1.12 eV to phonons, so the emission peaks at 3.60 eV. Of that relaxation, 0.50 eV is the correction for the cell's size, mostly for the ions' polarisation beyond it. The motion and its forces are only those within the cell. By the forces that set off that motion, the phonons' mean energy is 62 meV, and so the Huang–Rhys factor is 18. That makes the band 0.62 eV wide at half its height in the cold, and 0.68 eV at 300 K. The two states' parabolas cross 2.9 eV up, which is the classical barrier to capture without light. Any error in HSE06's gap passes into these energies.", "At a charge of +2 at least one starting structure didn't settle, or rearranged the whole cell, and is left out."], "on_the_method": {"known_error": "This sort of defect wasn't checked systematically, but donors' levels deeper than 0.1 eV were 0.4 eV from measured ones on average, and anion vacancies' 0.6 eV; formation energies were 0.5 eV off for Schottky and Frenkel pairs, nearly all in halides, and a like calculation of neutral oxygen vacancies was 0.8 eV off."}}, "run_times": {"this_property": ["Our DFT code, r²SCAN single point (16 atoms, 50 k-points): 9 s on 4 vCPUs (AMD EPYC).", "Our DFT code, HSE06 single point (16 atoms, 3×3×3 k-mesh): 16 s on 16 vCPUs (AMD EPYC).", "Our DFT code, r²SCAN single point with band energies (16 atoms, 80 k-points, bands at 4 k-points): 12 s on 4 vCPUs (AMD EPYC).", "Our DFT code, r²SCAN DFPT Γ-point phonons, permittivity and Born charges with their ground state (16 atoms, 50 k-points, further k-points of its own for the field's response): 29 s on 16 vCPUs (AMD EPYC).", "pydefect, finite-size charge corrections, 16 runs: 2 to 3 s each on 4 vCPUs, summing to 37 s.", "Its runs, timed or not, include those on the perfect crystal, and any on an element, but not those behind its hull of competing phases."]}}